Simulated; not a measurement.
{"formula": "Sc3SbO7", "space_group": "C222_1", "property": "piezoelectric response", "method": {"name": "r²SCAN, from the Berry phases and stresses of strained cells, the Born charges and the vibrations at Γ, at 0 K", "program": "dft", "known_error": "In our tests of r²SCAN on three crystals like wurtzite, d₃₃ was 2 to 20% from the measured one, and a soft crystal's coefficients, or those whose electrons' and atoms' parts largely cancel, can be much further off."}, "notes": ["The values leave out spin–orbit coupling.", "The remaining notes are on the crystal's structure and ground state.", "The gap in r²SCAN is typically 20 to 30% too narrow, by our tests."], "caution": "Some of these results are doubtful; see the notes after them.", "values": {"largest_longitudinal_e_C_per_m2": null, "largest_longitudinal_d_pC_per_N": null, "largest_shear_d_pC_per_N": null, "size_of_hydrostatic_d_pC_per_N": null, "largest_longitudinal_g_mV_m_per_N": null, "largest_thickness_coupling_k2_percent": null, "largest_shear_thickness_coupling_k2_percent": null, "largest_clamped_film_e31f_C_per_m2": null, "largest_harvesting_figure_GPa": null, "e_C_per_m2": null, "d_pC_per_N": null}, "structure": {"cell": {"a": 7.142, "b": 9.998, "c": 7.087}, "sites": [["Sc", "4a", 0.0268, 0, 0], ["Sc", "8c", 0.2326, 0.2635, 0.7546], ["Sb", "4a", 0.5009, 0, 0], ["O", "4b", 0, 0.1282, 0.25], ["O", "4b", 0, 0.5812, 0.25], ["O", "4b", 0, 0.857, 0.25], ["O", "8c", 0.1942, 0.3681, 0.0399], ["O", "8c", 0.2096, 0.3755, 0.4679]], "relaxed_in": "r²SCAN", "starting_structure": "a calculated one from the Alexandria database"}, "ground_state": {"method": "r²SCAN", "program": "dft", "energy_above_hull_meV_per_atom": 58, "magnetic_order": "none"}, "notes_on_the_results": {"notes": ["No reliable coefficients were found. A vibration at Γ is imaginary, at 89i cm⁻¹, so in r²SCAN the crystal would distort, unless zero-point motion or heat holds it. The response to a strain is given only at a minimum. That vibration's kinetic energy is 80% Sc and 17% O. Moving the atoms along the vibration at 89i cm⁻¹ would lower the space group to P2_1."]}, "run_times": {"this_property": ["r²SCAN DFPT Γ-point phonons, permittivity and Born charges with their ground state (22 atoms, 48 k-points, further k-points of its own for the field's response): 3.4 min on 16 vCPUs (Intel Xeon)."]}}